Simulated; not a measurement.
{"formula": "CoTa4Te4", "space_group": "Pbam", "property": "magnetic ground state among collinear orders", "method": {"name": "r²SCAN+rVV10", "program": "dft", "known_error": "On metals of V to Ni other than oxides and halides in our tests, it told rightly whether a magnet has a net moment or is an antiferromagnet in 82 of 96, made strong magnets' net moments 14% too large on average, and gave moments to 13 of 22 that have no magnetic order. Its competing phases and elements may have used any of our builds. Put on one zero, their energies agreed within 0.13 meV per atom in nine of ten, but about one magnetic run in fifty ended in another state."}, "notes": ["The moments are spins alone, and a site's is that within a sphere whose radius is about 0.4 of its atom's shortest bond.", "A label such as Ta3 counts that element's sites, in the structure's order.", "The values with spin–orbit coupling rest on a further run, with no atom moved and the spins started along c. All the others leave it out.", "Plain r²SCAN's moments in the antiferromagnetic metals that we tested were about right where the measured ones are large, but 1 to 2 μB too high where those are about 2 μB or less. Plain r²SCAN also gives moments, small or large, to many metals that have no magnetic order."], "caution": "Some of these results are doubtful; see the notes after them.", "values": {"magnetic_order": "antiferromagnetic", "kind_of_order_is_decided_in_this_method": false, "net_moment_μB_per_formula_unit": 0.0, "site_moments_μB": {"Co": [0.17, -0.17], "Ta3": [0.05, -0.05], "Ta4": [0.05, -0.05]}, "with_spin_orbit": {"sizes_of_spin_moments_μB": {"Co": 0.0}}, "without_it_on_the_same_k_points": {"sizes_of_spin_moments_μB": {"Co": 0.17}}}, "structure": {"cell": {"a": 10.619, "b": 18.423, "c": 4.759}, "sites": [["Co", "4e", 0, 0, 0.2496], ["Ta", "4g", 0.102, 0.109, 0], ["Ta", "4g", 0.1907, 0.9408, 0], ["Ta", "4h", 0.063, 0.8814, 0.5], ["Ta", "4h", 0.2075, 0.0352, 0.5], ["Te", "4g", 0.1057, 0.7939, 0], ["Te", "4g", 0.1425, 0.5628, 0], ["Te", "4h", 0.169, 0.3977, 0.5], ["Te", "4h", 0.1753, 0.1881, 0.5]], "relaxed_in": "r²SCAN+rVV10", "starting_structure": "a calculated one from the Materials Project"}, "ground_state": {"method": "r²SCAN+rVV10", "program": "dft", "energy_above_hull_meV_per_atom": 0}, "notes_on_the_results": {"notes": ["The magnetic order is undecided, since the lowest states are too close to rank with confidence. The values are for one of them. Spins are opposed in half of the Co–Co pairs at 2.38 Å. DFT often gives a metal weak moments that the real one lacks, so this one's may not be real.", "This is the lowest state found from 23 collinear starts. With the two compared states relaxed and with the full k-points, this state lies 1.1 meV per Co below the state without moments.", "The moments vanish in a run with spin–orbit coupling, so the magnetic order that is given may exist only without it."]}}